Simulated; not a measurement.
{"formula": "Cu2GeSe3", "space_group": "Imm2", "property": "orbital make-up of the electronic states", "method": {"name": "r²SCAN, with Löwdin's projections of the states", "program": "our DFT code", "known_error": "In our tests on 61 crystals, our DFT code and VASP agreed within 0.05 eV on a centre and 1 point on a share nine times in ten, but another choice of orbitals often changes a share by 10 to 60% of itself, and typically moves a centre by 0.1 eV, or by 0.3 for an early metal's d and 0.7 for a metal's p."}, "notes": ["Our DFT code projects the states on free atoms' orbitals, made orthogonal by Löwdin's method, and our own script averages over energy, so counts and shares are approximate.", "A shell's centre is the mean energy of the middle 80% of its filled states, over all its element's atoms, and its marks are the means around their 10% and 90% points. Its count includes its share of the bonds, so a formally empty shell has one too.", "Energies are from the Fermi level, and states are counted down to −12 eV, or −17 for Ge 4s, Ge 4p and Se 4p. A shell may have gaps between its marks, so its centre is a mean and needn't be a level. Weight in a distant band can pull a mark far out, and the centre too.", "Densities of states are of both spins, and are converged to about 5%, except beside narrow peaks and in dips. Those at the Fermi level are averaged over about 0.1 eV, so beside a steep edge they take in its tail.", "The rest of the states lies in shells that aren't named, such as most elements' outer s, or in no orbital, as between the atoms. Most metals' empty p shells aren't projected on, so their neighbours' counts and shares take in part of that weight.", "These states are calculated without spin–orbit coupling, which would split Se 4p.", "The remaining notes are on the crystal's structure and ground state.", "r²SCAN puts Cu's and Ag's filled d levels too high, so such a compound's gap is typically 0.6 to 1.1 eV too narrow, and can close."], "values": {"filled_shells": {"Cu 3d": {"electrons_per_atom": 9.7, "centre_eV": -2.31, "lower_mark_eV": -4.0, "upper_mark_eV": -1.2}, "Ge 4s": {"electrons_per_atom": 1.4, "centre_eV": -9.93, "lower_mark_eV": -15.1, "upper_mark_eV": -4.7}, "Ge 4p": {"electrons_per_atom": 2.2, "centre_eV": null, "lower_mark_eV": null, "upper_mark_eV": -2.0}, "Se 4p": {"electrons_per_atom": 4.6, "centre_eV": -4.09, "lower_mark_eV": -6.5, "upper_mark_eV": -1.1}}, "states_at_the_fermi_level_per_eV_per_atom": 0.12, "mean_states_per_eV_per_atom_in_ranges_from_the_fermi_level": {"−1.5 to 0 eV": 0.64, "−0.3 to 0 eV": 0.16, "0 to 0.3 eV": 0.1, "0 to 1.5 eV": 0.22}, "shares_at_the_fermi_level_percent": {"Se 4p": 48, "Cu 3d": 31, "Ge 4p": 8, "Ge 4s": 6, "the rest": 6}, "states_at_the_fermi_level_per_eV_per_atom_of_its_element": {"Cu 3d": 0.11, "Ge 4s": 0.044, "Ge 4p": 0.06, "Se 4p": 0.11}}, "structure": {"cell": {"a": 3.986, "b": 11.728, "c": 5.537}, "sites": [["Cu", "4d", 0, 0.3327, 0], ["Ge", "2a", 0, 0, 0.0292], ["Se", "2b", 0, 0.5, 0.2548], ["Se", "4d", 0, 0.1698, 0.2629]], "relaxed_in": "r²SCAN", "starting_structure": "a calculated one from the Materials Project"}, "ground_state": {"method": "r²SCAN", "program": "our DFT code", "energy_above_hull_meV_per_atom": 12, "magnetic_order": "none"}, "notes_on_the_results": {"notes": ["Part of Ge 4p lies far down, among the s bands, which pull its lower mark down to −14.3 eV, and can pull its centre too, which comes out at −6.14 eV, so neither is given as a value.", "Within 1.5 eV of the Fermi level the density of states, per eV and atom and averaged over about 0.1 eV, is highest (1.17) at the lower end of that range. Within 1.5 eV of the Fermi level it is lowest (0.003) at the upper end of that range."]}, "run_times": {"this_property": ["Our DFT code, r²SCAN single point with density of states (6 atoms, 10×10×10 k-mesh, 17×17×17 k-mesh for the density of states): 49 s on 16 vCPUs (AMD EPYC)."]}}